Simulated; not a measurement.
{"formula": "Mg2Cu3Ge", "space_group": "P6_3/mmc", "property": "electric field gradients and quadrupole couplings", "method": {"name": "r²SCAN", "program": "dft", "known_error": "In our tests on 74 crystals, 83 quadrupole couplings of various elements lay typically 10% from the measured ones, and within 25% four times in five, though small ones can be far off."}, "notes": ["The gradients are for atoms at rest. Vzz is the tensor's principal value of largest size. A coupling is the size of eQVzz/h, for the isotope's tabulated quadrupole moment Q (Stone, IAEA, INDC(NDS)-0833, 2021)."], "caution": "Some of these results are doubtful; see the notes after them.", "structure": {"cell": {"a": 5.01, "c": 7.996}, "sites": [["Mg", "4f", "1/3", "2/3", 0.0629], ["Cu", "6h", 0.8294, 0.6588, 0.25], ["Ge", "2a", 0, 0, 0]], "relaxed_in": "r²SCAN", "starting_structure": "a calculated one from the Materials Project"}, "values": {"sites": {"Mg": {"Vzz_1e21_V_per_m2": -0.74, "asymmetry": 0.0, "isotope": "25Mg", "quadrupole_coupling_size_MHz": 3.54, "highest_NQR_line_MHz": 1.06}, "Cu": {"Vzz_1e21_V_per_m2": -3.52, "asymmetry": 0.21, "Vzz_axis": "at right angles to c", "isotope": "63Cu", "quadrupole_coupling_size_MHz": 18.7, "highest_NQR_line_MHz": 9.43}, "Ge": {"Vzz_1e21_V_per_m2": -5.18, "asymmetry": 0.0, "isotope": "73Ge", "quadrupole_coupling_size_MHz": 24.5, "highest_NQR_line_MHz": 4.09}}}, "ground_state": {"method": "r²SCAN", "program": "dft", "energy_above_hull_meV_per_atom": 0, "magnetic_order": "none"}, "notes_on_the_results": {"notes": ["By Löwdin's projections, Cu's d orbitals hold 9.79 electrons, and dxy + dx²−y² − (dxz + dyz)/2 − dz² is +0.01, with z along the axis of Vzz. These counts move charge from anions to cations, so they compare only between sites with like neighbours, and to about 0.03 electron. A positive imbalance makes Vzz more positive, but uneven p orbitals, which aren't counted, often outweigh it.", "At Mg and Ge, a coarser mesh of k-points may change the gradient by up to a quarter, or by 0.04 × 10²¹ V/m² where it is small."]}, "run_times": {"this_property": ["r²SCAN single point with electric field gradients (12 atoms, 1,352 k-points): 9 s on 16 vCPUs (AMD EPYC).", "r²SCAN single point with electric field gradients (12 atoms, 700 k-points): 21 s on 4 vCPUs (AMD EPYC).", "r²SCAN single point (12 atoms, 700 k-points): 29 s on 4 vCPUs (AMD EPYC).", "Together these used 5.7 vCPU-minutes."]}}